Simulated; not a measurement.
{"formula": "C12H10Dy2O16", "space_group": "P-1", "property": "point defect", "of": {"defect": "H vacancy", "site": ["H", "2i", 0.1723, 0.7747, 0.5361]}, "method": {"name": "r²SCAN+rVV10 supercell at one k-point, searched from several starting structures in PBEsol, corrected for its size, and set against HSE06's band edges", "program": "VASP 6.6.1, with our DFT code for the band edges and the permittivity, and pydefect 0.10.1 for the correction"}, "notes": ["Charges from +3 to −1 were calculated, in a supercell of 120 atoms whose images lie 9.9 Å apart. There, at one mean-value k-point, away from Γ, VASP relaxed ten defect structures with PBEsol, and then, with r²SCAN+rVV10, the best at each charge that the defect held. A relaxation stops, often at its first step in the second functional, once it is predicted to gain under 4 meV more in the first or 8 meV in the second, and that gain is counted. One that runs out of steps may have up to 50 meV left. The size correction (after Kumagai and Oba) uses a static permittivity of 4.2 to 6.7 by axis. Of three sites it is on the one that is lowest at a charge of +1, by 0.07 and 1.29 eV in PBEsol. Its other charges were started only there, and on another site its levels may differ. Of the five sites that H has, only three were calculated.", "The remaining notes are on the crystal's structure and ground state.", "Dy is calculated as trivalent, with its 4f electrons held in the core, so their moment and levels are left out. Its PAW file is pslibrary's, regenerated with an added f projector that was set by agreement with VASP.", "The gap in r²SCAN+rVV10 is usually too narrow, but the 4f levels that are left out, above all Pr's and Tb's, can really lie inside a wide gap, and make the real one narrower still."], "caution": "Some of these results are doubtful; see the notes after them.", "values": {"stable_charges": null, "transition_levels": null, "formation_energy_with_fermi_level_at_valence_band_top_eV": null, "formation_energy_with_fermi_level_in_mid_gap_eV": null}, "structure": {"cell": {"a": 6.016, "b": 8.541, "c": 8.862, "alpha": 110.51, "beta": 111.39, "gamma": 90.85}, "sites": [["Dy", "2i", 0.1937, 0.1473, 0.314], ["H", "2i", 0.0155, 0.1622, 0.6003], ["H", "2i", 0.1723, 0.7747, 0.5361], ["H", "2i", 0.2856, 0.8645, 0.9704], ["H", "2i", 0.2493, 0.5187, 0.171], ["H", "2i", 0.3121, 0.7765, 0.7881], ["C", "2i", 0.1808, 0.2061, 0.9361], ["C", "2i", 0.3519, 0.3555, 0.97], ["C", "2i", 0.3624, 0.5109, 0.0979], ["C", "2i", 0.3874, 0.5356, 0.51], ["C", "2i", 0.4919, 0.3439, 0.8714], ["C", "2i", 0.493, 0.8212, 0.2594], ["O", "2i", 0.0226, 0.8227, 0.5106], ["O", "2i", 0.041, 0.1212, 0.7787], ["O", "2i", 0.1802, 0.173, 0.0627], ["O", "2i", 0.1996, 0.8183, 0.8425], ["O", "2i", 0.1909, 0.4385, 0.4275], ["O", "2i", 0.4159, 0.9357, 0.2031], ["O", "2i", 0.4566, 0.1685, 0.5872], ["O", "2i", 0.4245, 0.6904, 0.609]], "relaxed_in": "r²SCAN+rVV10", "starting_structure": "a measured one from the Crystallography Open Database"}, "ground_state": {"method": "r²SCAN+rVV10", "program": "our DFT code", "energy_above_hull_meV_per_atom": 85, "magnetic_order_without_4f_moments": "none"}, "notes_on_the_results": {"notes": ["The band edges are HSE06's, by our DFT code, 4.7 eV apart. Aligned by the mean electrostatic potential, HSE06's valence-band top lies 0.67 eV below r²SCAN+rVV10's, and its conduction-band bottom 0.42 eV above r²SCAN+rVV10's, whose gap is 3.62 eV with the supercell's settings. The 4f electrons of Dy are held in the core, so any band edge, level or trapping that they would bring is left out. Unless it is said below, a deep level stays put while those edges move, so its depth changes by that edge's shift.", "The defect's levels aren't settled, since at a charge of +2 and 0 a run didn't finish or didn't settle.", "The study goes on without counting those runs of the defect, so none of the numbers below is settled. That leaves no calculated state at a charge of +2, though one there may be stable. It may lie far lower, so any formation energy below may be far too high, and any charge beyond those that were calculated is a guess. As the Fermi level rises through the gap, the defect's charge goes from +1 to 0, then −1. (+1/0) lies 1.11 eV above the valence-band top and 3.60 eV below the conduction-band bottom. (0/−1) lies 2.10 eV above the valence-band top and 2.61 eV below the conduction-band bottom.", "At a charge of +1, its nearest O (at first 0.98 Å away) moves about 0.4 Å inwards, and two O have formed a bond of 1.46 Å. At a charge of 0, with one unpaired electron and 74% of the atoms' spin on one O, its nearest O (at first 0.98 Å away) moves about 0.05 Å outwards. At a charge of −1, its nearest O (at first 0.98 Å away) moves about 0.3 Å outwards.", "Formation energy, not settled: 2.27 eV with the Fermi level in mid-gap (1.42 eV at the valence-band top and −0.08 eV at the conduction-band bottom), with a chemical potential, counted from the element at 0 K, of −0.56 eV for H, in equilibrium with elemental C, solid CO₂ from the Materials Project and solid H₂O from the Materials Project. By these energies the crystal can't form from H₂ and O₂ at 1000 K and 1 bar (−0.71 eV for H and −1.10 eV for O), so, of the growths that its competing phases allow, the one that needs the least of those gases is taken, whether or not it is the best. Where the energy is below zero, the defect would form until it had moved the Fermi level. These energies put the crystal 85 meV per atom above its competing phases of other formulas, so it is taken as level with them, which narrows the chemical potentials' range or fixes them.", "At a charge of 0 the defect can capture an electron from the conduction-band bottom, which frees 2.61 eV. Its luminescence isn't settled, since its levels aren't, so these numbers are only for information. The atoms then move, by 5.3 amu^½ Å in mass-weighted distance, and give 1.58 eV to phonons, so the emission peaks at 1.03 eV. Of that relaxation, 0.29 eV is the correction for the cell's size, mostly for the ions' polarisation beyond it. The motion and its forces are only those within the cell. By the forces that set off that motion, the phonons' mean energy is 83 meV, and so the Huang–Rhys factor is 19. That makes the band 0.85 eV wide at half its height in the cold, and 0.89 eV at 300 K. The two states' parabolas cross 0.17 eV up, which is the classical barrier to capture without light. Any error in HSE06's gap passes into these energies.", "At a charge of +2 and 0 at least one starting structure didn't settle, or rearranged the whole cell, and is left out."], "on_the_method": {"known_error": "This sort of defect wasn't checked systematically, but donors' levels deeper than 0.1 eV were 0.4 eV from measured ones on average, and anion vacancies' 0.6 eV; formation energies were 0.5 eV off for Schottky and Frenkel pairs, nearly all in halides, and a like calculation of neutral oxygen vacancies was 0.8 eV off."}}, "run_times": {"this_property": ["Our DFT code, r²SCAN single point, 2 runs (40 atoms): 8 s (36 k-points) and 19 s (120 k-points) on 16 vCPUs (AMD EPYC).", "Our DFT code, r²SCAN single point with band energies, 3 runs (40 atoms): from 11 s (36 k-points, bands at 37 k-points) to 18 s (36 k-points, bands at 113 k-points) on 16 vCPUs, summing to 43 s.", "Our DFT code, HSE06 single point with band energies (40 atoms, 18 k-points, bands at 3 k-points): 2.6 min on 16 vCPUs (AMD EPYC).", "Our DFT code, r²SCAN DFPT Γ-point phonons, permittivity and Born charges with their ground state (40 atoms, 36 k-points): 35 min on 16 vCPUs (AMD EPYC).", "pydefect, finite-size charge corrections, 10 runs: 2 to 5 s each on 4 vCPUs, summing to 30 s.", "Its runs, timed or not, include those on the perfect crystal, and any on an element, but not those behind its hull of competing phases."]}}